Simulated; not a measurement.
{"formula": "NaYTiO4", "space_group": "Pbcm", "property": "point defect", "of": {"defect": "Ti vacancy"}, "method": {"name": "r²SCAN supercell at one k-point, searched from several starting structures in PBEsol, corrected for its size, and set against HSE06's band edges", "program": "VASP 6.6.1, with our DFT code for the band edges and the permittivity, and pydefect 0.10.1 for the correction"}, "notes": ["Charges from +2 to −4 were calculated, in a supercell of 112 atoms whose images lie 10.7 Å apart. There, at one mean-value k-point, away from Γ, VASP relaxed 62 defect structures with PBEsol, and then, with r²SCAN, the best at each charge that the defect held. A relaxation stops, often at its first step in the second functional, once it is predicted to gain under 4 meV more in the first or 8 meV in the second, and that gain is counted. One that runs out of steps may have up to 50 meV left. The size correction (after Kumagai and Oba) uses a static permittivity taken as 10 to over 200 by axis. In our DFT code's perturbation theory with r²SCAN a polar vibration is imaginary, at 60i cm⁻¹, so the crystal has no static permittivity of its own, and that vibration is taken as real and very soft.", "At a charge of −2 or above, the vacancy's holes can bond the anions around it in many ways. So further starting structures brought those anions together, or moved one towards the empty site. The most promising new structures, if any, were also relaxed in r²SCAN, and count where it finds them clearly lower. A still lower one isn't ruled out.", "The remaining notes are on the crystal's structure and ground state.", "The gap in r²SCAN is typically 20 to 30% too narrow, by our tests."], "caution": "Some of these results are doubtful; see the notes after them.", "values": {"stable_charges": null, "transition_levels": null, "formation_energy_with_fermi_level_at_valence_band_top_eV": null, "formation_energy_with_fermi_level_in_mid_gap_eV": null}, "structure": {"cell": {"a": 12.363, "b": 5.375, "c": 5.243}, "sites": [["Na", "4d", 0.0865, 0.0033, 0.25], ["Y", "4d", 0.3937, 0.0248, 0.25], ["Ti", "4d", 0.2366, 0.5089, 0.25], ["O", "4c", 0.2566, 0.25, 0], ["O", "4c", 0.7113, 0.25, 0], ["O", "4d", 0.0969, 0.5482, 0.25], ["O", "4d", 0.4355, 0.4305, 0.25]], "relaxed_in": "r²SCAN", "starting_structure": "a calculated one from the Materials Project"}, "ground_state": {"method": "r²SCAN", "program": "our DFT code", "energy_above_hull_meV_per_atom": 21, "magnetic_order": "none"}, "notes_on_the_results": {"notes": ["By its imaginary polar vibration the perfect crystal would distort at 0 K, and these numbers are for the undistorted form.", "The band edges are HSE06's, by our DFT code, 4.2 eV apart. Aligned by the mean electrostatic potential, HSE06's valence-band top lies 0.67 eV below r²SCAN's, and its conduction-band bottom 0.53 eV above r²SCAN's, whose gap is 2.95 eV with the supercell's settings. Unless it is said below, a deep level stays put while those edges move, so its depth changes by that edge's shift.", "The defect's levels aren't settled, since the perfect crystal itself gains by the distortion that the defect sets off.", "What follows is what came out all the same, and none of it is settled. Started from the distortion around one of the defect's states, the perfect supercell falls by 0.53 eV in PBEsol, and each state's energy may hold a gain of that kind. As the Fermi level rises through the gap, the defect's charge goes from +2 to 0, then −1, then −2, then −3, then −4. (+2/0) lies 1.06 eV above the valence-band top and 3.09 eV below the conduction-band bottom. It takes more than one electron at once, but there the charge +1 lies 0.09 eV higher, so near that a negative U isn't shown. (0/−1) lies 1.34 eV above the valence-band top and 2.82 eV below the conduction-band bottom. (−1/−2) lies 1.52 eV above the valence-band top and 2.64 eV below the conduction-band bottom. (−2/−3) lies 2.07 eV above the valence-band top and 2.08 eV below the conduction-band bottom. (−3/−4) lies 2.95 eV above the valence-band top and 1.20 eV below the conduction-band bottom.", "At a charge of −4, its 5 nearest O (at first 1.74 to 1.95 Å away) move by up to 0.6 Å outwards. At a charge of −3, with one unpaired electron and 91% of the atoms' spin on one O, its 5 nearest O (at first 1.74 to 1.95 Å away) move by up to 0.3 Å outwards. At a charge of −2, one Na atom nearby moves 2.9 Å, into the empty site, and then has 5 O at 2.13 to 2.28 Å, and two O have formed a bond of 1.51 Å. At a charge of −1, with one unpaired electron and 86% of the atoms' spin on two O, one Na atom nearby moves 2.7 Å, into the empty site, and then has 5 O at 2.15 to 2.31 Å, and two O have formed a bond of 1.35 Å. At a charge of 0, with two unpaired electrons and 86% of the atoms' spin on two O, one O atom nearby moves 1.9 Å, into the empty site, and then has 1 O at 1.26 Å.", "Formation energy, not settled: 3.52 eV with the Fermi level in mid-gap (2.70 eV at the valence-band top and −3.91 eV at the conduction-band bottom), under the conditions of growth that favour the defect most, with a chemical potential, counted from the element at 0 K, of −8.38 eV for Ti, in equilibrium with O₂ gas at 1000 K and 1 bar, solid Y₂TiO₅ from the Materials Project and solid Y₂O₃ from the Materials Project. Under the conditions that favour it least, it costs 7.60 eV more. Where the energy is below zero, the defect would form until it had moved the Fermi level. These energies put the crystal 21 meV per atom above its competing phases of other formulas, which is within the functional's error, so it is taken as level with them, which narrows the chemical potentials' range or fixes them.", "At a charge of −2 the defect can capture an electron from the conduction-band bottom, which frees 2.08 eV. Its luminescence isn't settled, since with the atoms held the charge of −3 didn't stay on the defect, so these numbers are only for information. The atoms then rearrange, by 14.9 amu^½ Å in mass-weighted distance, and give 1.93 eV to phonons, so the emission peaks at 0.15 eV. Of that relaxation, 0.07 eV is the correction for the cell's size, mostly for the ions' polarisation beyond it. The motion and its forces are only those within the cell. An atom moves by 1.5 Å or more, so that distance is too long if a like site lies nearer. By the forces that set off that motion, the phonons' mean energy is 18 meV, and so the Huang–Rhys factor is 108. That makes the band 0.44 eV wide at half its height in the cold, and 0.76 eV at 300 K. The two states' parabolas cross 0.00 eV up, which is the classical barrier to capture without light. Any error in HSE06's gap passes into these energies.", "Each charge's spin was chosen at a k-point that splits degenerate levels, and in PBEsol unless another came close there, so a higher one may be the true one. At a charge of −2 and −1 it has in effect become Na on Ti's site beside a vacancy of Na. No barrier to that change was calculated, so a plain vacancy may persist, with other levels. Only the nearest neighbours are listed, so longer bonds may be left out."], "on_the_method": {"known_error": "This sort of defect wasn't checked systematically, but donors' levels deeper than 0.1 eV were 0.4 eV from measured ones on average, and anion vacancies' 0.6 eV; formation energies were 0.5 eV off for Schottky and Frenkel pairs, nearly all in halides, and a like calculation of neutral oxygen vacancies was 0.8 eV off."}}, "run_times": {"this_property": ["Our DFT code, r²SCAN single point (28 atoms, 36 k-points): 16 s on 4 vCPUs (AMD EPYC).", "Our DFT code, HSE06 single point (28 atoms, 36 k-points): 2.6 min on 16 vCPUs (AMD EPYC).", "Our DFT code, r²SCAN single point with band energies (28 atoms, 64 k-points, bands at 4 k-points): 19 s on 4 vCPUs (AMD EPYC).", "Our DFT code, r²SCAN DFPT Γ-point phonons, permittivity and Born charges with their ground state (28 atoms, 48 k-points, further k-points of its own for the field's response): 86 s on 16 vCPUs (AMD EPYC).", "pydefect, finite-size charge corrections, 53 runs: 3 to 6 s each on 4 vCPUs, summing to 3.9 min.", "Its runs, timed or not, include those on the perfect crystal, and any on an element, but not those behind its hull of competing phases."]}}